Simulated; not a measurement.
{"what": "The least recoil energy that knocks Zn(OH₂) off a surface, as in sputtering and in the ion step of plasma atomic layer etching", "surface": "a rearranged form of amorphous InGaZnO₄ with OH, then modified (added HF: 6 in the cell, or 5.2 per nm²)", "kick": "It's given to the group Zn(OH₂), led by its Zn, along the outward normal. All its atoms get the same velocity, whereas a real collision usually hits one. Of a recoil of the Zn alone, only 78% would be the motion of the group as a whole, so its threshold could be quite different.", "series": "Other records change the material, its ending, the modifier, its coverage, the kicked atoms or the angle.", "method": "Born–Oppenheimer molecular dynamics in plane-wave PAW DFT, with r²SCAN in VASP, a cutoff of 400 eV and no dipole correction. It has Γ alone, Gaussian smearing of 0.08 eV, whose free energy it follows, and the PAW files F, Ga_d, H, In_d, O and Zn.", "search": "The kicked atoms are given one common velocity, and the rest start still, at 0 K. Velocity Verlet moves them on VASP's forces, with no thermostat and a time step that keeps each move under about 0.1 Å. As bonds stretch, the electrons are solved again from spin-polarised starts, and a lower state is taken. A trial near the threshold then goes back to about where that state became the lower. The energy that it still gains is added to the outward motion of the kicked atoms and their ligands. A trial ends once the leading atom has turned back, or has come clear, with whatever it carries, by 2.5 Å more than the covalent radii's sum and at least 4 Å, or by 0.8 Å less once it's over the whole slab and pulled by under 0.2 eV/Å. One that does neither in 1.6 ps or 700 steps, or that nears the slab's next image, counts as not leaving. One that is clear counts as leaving if it has energy to spare. That is its kinetic energy along the normal, less the binding that remains and the numerical drift of the total energy, of which a hot molecule, or one with atoms that weren't kicked, is charged only its rise's share. The binding comes from the slab and the fragment calculated apart, each neutral and as it stands. Kicks are tried until one that takes it off and one that doesn't lie within 6%. That assumes that a stronger kick never does less, which can fail where the atom runs into others or can take them with it. Where that seemed likely, a weaker kick was tried too.", "limits": "This is one site and one direction, and counts only the first flight. What leaves is taken to be neutral, and the electrons stay in their lowest state that was found. Their total spin is free to change, which a real flight may be too quick for, and would then cost more. There are no vibrations, which would spread the threshold, and no spin–orbit coupling, which would lower it for a heavy open-shell atom. It isn't the ion energy at which sputtering begins, since an ion passes on only part of its energy, and that has to be turned outwards.", "check_against_measurements": "Three thresholds in r²SCAN were checked against electron-beam damage. A threshold's largest part is the energy to free an atom, which was checked by 24 elements' cohesive energies, without zero-point or spin–orbit terms. In r²SCAN those are a mean of 0.36 eV (6%) off, and the differences between elements 0.51 eV (25%), of which 94% have the right sign. The three thresholds meet the marks that were set beforehand, and those differences miss theirs, of 20%. Neither check has a surface of this sort, so it's unchecked.", "slab": "Ga₁₂In₁₂Zn₁₂F₆H₂₀O₅₅, over 116 Å². The slab was cut from a glass that the learned potential PET-MAD-S 1.6 quenched from the melt, and that r²SCAN+rVV10 relaxed to zero stress. Its lower part is held, and carries three split water molecules. That potential placed the water, and annealed the slab, and r²SCAN+rVV10 then chose among several forms. This is one patch of 1.2 nm² of one glass, whose sites differ from each other and from other patches'. All that, and any count in its name, describes the surface as it was first made. A further search with nothing added, on learned potentials and then in DFT, found a rearranged form, which is the start here. Its energy against the first, in eV a cell, is -0.44 in r²SCAN+rVV10, -0.20 in RPBE and -0.43 in rev-vdW-DF2. Back bonds broken: 3 Ga–O, 2 In–O and 1 Zn–O. New ones: 2 In–O, 1 Ga–O and 1 Zn–O. A real surface needn't have this form. The modified layer is the lowest, in r²SCAN+rVV10 in our DFT code, of those that learned potentials proposed after 8,119 trial structures. A plasma leaves a layer that is less ordered, and often thicker. Its lattice is r²SCAN+rVV10's, from our DFT code. Its free atoms were relaxed in r²SCAN in VASP, to a largest force of 0.04 eV/Å.", "threshold_in_r²SCAN": {"eV": 14.1, "between_eV": [13.7, 14.45], "found": "as the middle of those two kicks, to within 2.7%", "the_Zn_leaves_just_above_it_as": "ZnF(OH₂), so stretched that it may come apart"}, "the_kicked_atoms": {"about": "In r²SCAN, before the kick. Bonds are judged by distance, up to 1.25 times the covalent radii's sum, but none is counted between a compound's cations, and only one for an H on a non-metal. Bader's charges scatter by about 0.1 e between like atoms.", "kicked_mass_Da": 83.4, "depth_of_the_Zn_under_the_highest_atom_Å": 2.09, "bonds_to_the_rest_Å": {"Zn–O": [1.94, 2.04], "Zn–F": [2.01, 2.08]}, "bonds_within_the_group_Å": {"Zn–O": [2.09], "O–H": [0.98, 0.99]}, "Bader_charges_e": {"the_kicked_Zn": 1.4, "the_whole_group": 1.46, "mean_of_the_atoms_that_hold_it": {"F": -0.79, "O": -1.27}}, "the_slab's_gap_on_these_k_points_eV": 2.01}, "frozen_removal_energy": {"about": "The energy to take the kicked atoms far away with every atom frozen, theirs and the slab's, as single points on the r²SCAN structure. The slab and the free atoms are each neutral, and each the lowest that a few starting spins led to. The other methods start from r²SCAN's electronic states, and only rVV10 has long-range dispersion. Nothing relaxes, so it's more than a desorption energy.", "eV": {"r²SCAN": 10.11, "r²SCAN+rVV10": 10.41, "PBEsol": 9.56, "RPBE": 7.9, "HSE06": 10.09}, "the_methods": "agree that it costs energy", "spread_eV": 2.51, "spread_%_of_r²SCAN's": 24.8, "moments_in_r²SCAN_μB": {"free Zn(OH₂)": 0, "the slab that is left": 2.0}}, "trials_in_r²SCAN": [{"kick_eV": 13.7, "outcome": "the Zn turned back", "after_fs": 267, "steps_calculated": 245, "highest_rise_of_the_group's_centre_Å": 3.98, "gained_by_changes_of_spin_state_eV": 0.01, "drift_of_the_total_energy_%_of_the_kick": 6.9}, {"kick_eV": 14.45, "outcome": "ZnF(OH₂) leaves, and is so stretched that it may come apart", "after_fs": 248, "steps_calculated": 178, "highest_rise_of_the_group's_centre_Å": 5.16, "binding_that_remains_eV": 0.07, "spare_eV": 0.32, "gained_by_changes_of_spin_state_eV": 0.04, "drift_of_the_total_energy_%_of_the_kick": 3.4}], "the_slowest_flight_that_left": {"about": "In r²SCAN, after the kick of 14.45 eV. The rise, the kinetic energy and the pull are along the normal, for the centre of mass of the kicked atoms with any ligands that hung on them, less any that have broken away. Their moment is that within the PAW spheres, which hold only part of it.", "columns": ["fs", "rise_Å", "kinetic_energy_eV", "the_cell's_potential_energy_eV", "pull_back_eV_per_Å", "moment_μB"], "rows": [[8.8, 0.51, 13.95, 0.56, 1.98, 0.0], [17.8, 1.01, 12.58, 1.73, 3.39, 0.0], [28.3, 1.55, 10.35, 3.45, 4.76, 0.0], [38.8, 2.03, 7.89, 5.49, 5.4, 0.0], [52.3, 2.55, 5.09, 7.74, 5.23, 0.0], [68.8, 3.03, 2.66, 9.2, 4.32, 0.18], [94.3, 3.51, 0.77, 8.96, 1.75, 0.17], [126.86, 4.01, 0.78, 10.04, 1.89, 0.25], [177.81, 4.51, 0.23, 9.3, 0.85, 0.28], [235.62, 5.0, 0.73, 10.27, -1.71, 0.36]], "hardest_pull_eV_per_Å": 5.57, "at_a_rise_of_Å": 2.21, "as_ZnF(OH₂)_comes_clear": {"angle_from_the_normal_deg": 28, "kinetic_energy_of_its_sideways_motion_eV": 0.16, "kinetic_energy_of_its_rotation_and_vibration_eV": 1.77, "kinetic_energy_of_the_slab_eV": 1.9, "largest_move_of_an_atom_of_the_slab_Å": 2.09}}, "tests_of_the_method": {"The frozen removal energy in r²SCAN on a shifted 2×2 mesh": {"eV": 10.12, "difference_eV": 0.02, "difference_%": 0.2}}, "structure": {"about": "In Å, with atoms counted from 0.", "cell": [[10.829, 0.0, 0.0], [0.318, 10.751, 0.0], [0.0, 0.0, 26.8]], "symbols": ["O", "O", "Zn", "Zn", "O", "In", "In", "O", "O", "O", "Zn", "O", "O", "In", "Ga", "Ga", "O", "O", "O", "O", "O", "Zn", "O", "In", "In", "O", "O", "O", "O", "In", "O", "In", "Zn", "O", "Ga", "Zn", "In", "O", "Zn", "O", "O", "H", "H", "O", "H", "H", "O", "H", "H", "In", "O", "O", "O", "O", "Ga", "O", "O", "Zn", "O", "O", "Ga", "O", "O", "O", "Ga", "Ga", "In", "Zn", "Zn", "In", "In", "Ga", "O", "O", "O", "Ga", "O", "O", "Zn", "Zn", "O", "O", "O", "O", "Ga", "Ga", "Ga", "O", "O", "O", "O", "O", "O", "O", "O", "O", "O", "H", "H", "H", "F", "H", "F", "H", "F", "H", "H", "H", "H", "H", "H", "F", "F", "H", "H", "F", "H"], "positions": [[8.868, 9.608, 3.05], [4.489, 2.702, 5.114], [3.717, 7.121, 3.902], [6.086, 3.032, 4.03], [6.423, 4.947, 3.963], [3.377, 4.463, 5.578], [2.622, 1.39, 5.402], [1.716, 3.176, 5.243], [3.888, 10.652, 4.162], [0.259, 7.92, 5.051], [0.766, 6.134, 4.088], [2.601, 5.678, 4.016], [10.501, 5.272, 5.447], [7.698, 0.346, 4.124], [4.83, 9.322, 5.173], [9.493, 8.29, 4.071], [5.386, 7.717, 4.442], [3.435, 8.628, 6.243], [8.09, 4.944, 6.619], [6.345, 10.305, 5.376], [8.415, 7.617, 5.45], [1.709, 9.127, 5.236], [9.246, 10.39, 5.787], [6.727, 6.307, 5.645], [10.23, 7.105, 6.838], [7.258, 2.042, 5.269], [2.184, 5.177, 7.183], [3.678, 0.929, 7.12], [9.913, 2.411, 6.734], [0.573, 3.853, 6.89], [4.987, 5.459, 6.582], [7.68, 9.351, 6.783], [4.381, 7.154, 7.381], [0.994, 0.127, 5.881], [10.218, 0.599, 6.681], [8.079, 2.971, 6.749], [5.629, 1.426, 6.6], [6.286, 7.765, 7.385], [2.419, 8.978, 7.968], [6.467, 2.804, 7.964], [10.09, 6.826, 2.95], [9.985, 6.903, 2.0], [9.552, 5.044, 5.396], [6.706, 1.677, 2.732], [6.159, 1.301, 2.038], [6.772, 5.285, 3.134], [2.513, 8.651, 3.381], [1.832, 8.44, 2.737], [3.297, 10.146, 3.561], [2.254, 5.5, 9.245], [0.593, 8.48, 7.822], [3.349, 7.449, 8.943], [10.399, 5.433, 8.203], [7.053, 5.74, 9.172], [10.296, 9.266, 9.092], [8.785, 8.322, 8.383], [6.547, 0.091, 8.123], [5.675, 4.62, 8.266], [2.822, 10.248, 9.412], [1.516, 2.27, 8.378], [2.977, 1.203, 8.79], [10.003, 0.283, 8.523], [4.512, 1.594, 9.847], [8.69, 3.078, 9.349], [8.721, 4.937, 8.837], [7.147, 7.605, 9.252], [6.817, 1.779, 9.697], [4.179, 8.765, 10.139], [9.161, 0.905, 12.269], [1.524, 2.711, 12.15], [10.559, 2.201, 9.469], [4.744, 4.208, 11.15], [7.884, 7.852, 11.061], [0.094, 1.302, 11.319], [10.221, 6.788, 12.749], [7.941, 4.107, 11.658], [7.711, 0.454, 10.923], [0.968, 4.003, 10.509], [10.809, 8.631, 12.696], [1.575, 10.456, 10.981], [6.37, 3.365, 11.082], [6.079, 9.127, 9.846], [9.147, 5.223, 10.803], [11.084, 9.013, 10.707], [8.413, 6.956, 12.579], [7.267, 9.59, 11.399], [0.036, 5.444, 11.532], [7.411, 5.411, 12.931], [10.11, -1.763, 14.719], [3.479, 3.607, 12.411], [1.333, 6.589, 10.779], [8.737, 2.801, 12.678], [14.823, 8.675, 12.059], [0.316, 4.249, 13.066], [1.501, 1.647, 14.065], [4.121, 4.568, 9.499], [6.137, 9.673, 12.851], [-1.637, -2.097, 14.783], [6.052, -0.547, 8.758], [1.016, 7.526, 10.627], [7.883, 7.874, 14.083], [10.031, -0.778, 14.694], [10.043, 0.791, 14.092], [4.208, 1.301, 10.732], [5.041, 5.756, 12.092], [4.838, 9.087, 12.503], [2.04, 0.851, 13.921], [3.518, 4.261, 13.124], [14.004, 8.982, 12.504], [0.399, 4.708, 13.912], [6.448, 5.622, 12.82], [3.08, 11.796, 11.639], [9.033, 9.705, 12.598], [0.539, 1.285, 14.163], [6.583, 9.2, 13.576], [12.543, 9.628, 12.854], [-1.344, 3.182, 13.173]], "held_atoms": [0, 1, 2, 3, 4, 5, 6, 7, 8, 9, 10, 11, 12, 13, 14, 15, 16, 17, 18, 19, 20, 21, 22, 23, 24, 25, 26, 27, 28, 29, 30, 31, 32, 33, 34, 35, 36, 37, 38, 39, 40, 41, 42, 43, 44, 45, 46, 47, 48], "kicked_atoms": [78, 88, 97, 101], "direction_of_the_kick": [0, 0, 1], "moves_of_over_0.2_Å_by_the_end_of_the_trial_at_14.45_eV": {"In 49": [0.27, 0.19, -0.13], "O 55": [0.0, -0.02, 0.23], "O 62": [-0.08, 0.25, 0.07], "O 63": [0.16, -0.11, 0.1], "Ga 64": [0.06, -0.14, 0.19], "Ga 65": [0.12, 0.0, 0.36], "In 69": [-0.01, -0.23, 0.36], "In 70": [0.16, -0.32, 0.22], "O 72": [-0.27, 0.01, 0.49], "O 73": [0.03, -0.4, 0.32], "O 74": [-0.81, 0.94, 1.68], "Ga 75": [-0.03, 0.31, 0.32], "O 76": [-0.23, 0.04, 0.14], "O 77": [-0.02, -0.62, 0.16], "Zn 78": [-0.17, -0.63, 5.08], "Zn 79": [0.31, -0.16, 0.13], "O 80": [0.04, 0.18, 0.22], "O 83": [0.11, -0.16, 0.05], "Ga 84": [-0.45, 0.59, 0.76], "Ga 85": [-0.27, 0.09, 0.16], "Ga 86": [0.15, -0.42, -0.34], "O 87": [0.09, 0.21, 0.46], "O 88": [-1.92, 0.87, 5.45], "O 90": [-0.05, -0.25, -0.22], "O 92": [-0.54, 0.14, -0.09], "O 93": [0.25, 0.2, -0.12], "O 94": [-0.11, 0.48, 0.58], "O 95": [0.21, 0.21, 0.07], "O 96": [-0.62, 0.14, 0.04], "H 97": [-0.79, 2.13, 5.51], "H 99": [-0.31, 0.33, 0.06], "F 100": [-1.4, 0.09, 0.31], "H 101": [-1.09, -0.56, 5.87], "F 102": [-0.07, 0.63, 0.48], "F 104": [-0.14, 0.16, 0.17], "H 105": [-0.1, 0.28, 0.04], "H 106": [-0.07, 0.56, 1.02], "H 107": [-0.45, 0.28, -0.23], "H 108": [0.39, -1.13, -0.55], "H 109": [0.13, 0.23, -0.13], "H 110": [0.08, 0.05, 0.7], "F 111": [0.14, -0.12, 0.37], "F 112": [-0.66, 0.23, 0.61], "H 113": [-0.25, 0.49, 0.52], "H 114": [-0.76, 0.04, 0.1], "F 115": [-1.26, -2.09, 6.4], "H 116": [-0.34, -0.25, 0.41]}}, "run_times": ["r²SCAN relaxation in VASP (117 atoms): 1,440 s on 32 vCPUs (AMD EPYC).", "single point in VASP (r²SCAN), 5 runs (112 to 117 atoms): 120 to 1,856 s each on 32 vCPUs (AMD EPYC, Intel Xeon).", "single points of a free atom or molecule in VASP, in several spin states (r²SCAN), 2 runs (4 to 5 atoms): 106 to 161 s each on 16 vCPUs (Intel Xeon).", "a leg of a r²SCAN trajectory in VASP, 11 runs (117 atoms): 1,896 to 5,514 s each on 32 vCPUs (AMD EPYC, Intel Xeon).", "single points in VASP (r²SCAN, r²SCAN+rVV10, PBEsol, RPBE), 2 runs (113 to 117 atoms): 260 to 1,429 s each on 32 vCPUs (Intel Xeon).", "single points of a free atom or molecule in VASP, in several spin states (r²SCAN, r²SCAN+rVV10, PBEsol, RPBE) (4 atoms): 123 s on 16 vCPUs (AMD EPYC).", "r²SCAN single point in VASP, with Bader's charges by critic2 (117 atoms): 183 s on 32 vCPUs (Intel Xeon).", "single points in VASP (r²SCAN, HSE06), 2 runs (113 to 117 atoms): 823 to 2,365 s each on 32 vCPUs (AMD EPYC, Intel Xeon).", "single points of a free atom or molecule in VASP, in several spin states (r²SCAN, HSE06) (4 atoms): 134 s on 16 vCPUs (Intel Xeon)."]}